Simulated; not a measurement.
{"formula": "TaV2", "space_group": "Fd-3m", "property": "the elastic constants, and the bulk, shear and Young's moduli", "method": {"name": "small strains, starting from the crystal as relaxed in LDA", "program": "our DFT code", "run_in": "LDA", "as_run": ["Our DFT code strained the relaxed crystal, in LDA."], "in_general": "The cell is strained slightly along each independent direction, its atoms are relaxed, and the elastic constants are read from the stresses, in the ground state's own method and magnetic order. The moduli are Hill's means for a dense polycrystal at 0 K. They say how a perfect crystal gives at first, and nothing of when it yields or breaks. Our DFT code, VASP or ABINIT gives the forces and stresses, and our own scripts fit the constants to them. Outside our DFT code they also relax the atoms, and they correct VASP's stress for its cutoff."}, "notes": ["Our DFT code strained the relaxed crystal, in LDA."], "values": {"bulk_modulus_in_GPa": 223, "shear_modulus_in_GPa": 36, "Young's_modulus_in_GPa": 104}, "structure": {"origin_choice": 2, "cell": {"a": 6.986}, "sites": [["Ta", "8a", 0.125, 0.125, 0.125], ["V", "16d", 0.5, 0.5, 0.5]], "relaxed_in": "LDA", "starting_structure": "a measured one from the Crystallography Open Database"}, "notes_on_the_results": {"notes": ["Elastic constants in GPa (atoms relaxed under strains of about 2%): C₁₁ = 284, C₁₂ = 193, C₄₄ = 31.4.", "A polycrystal, by Hill's mean: bulk modulus 223 GPa, shear modulus 36.5 GPa, Young's modulus 104 GPa, Poisson's ratio 0.42."]}, "run_times": {"this_calculation": ["Our DFT code, LDA relaxation in a fixed cell for the elastic constants, 2 runs (6 atoms, 14×14×14 k-mesh, 3 steps): 11 to 13 s each on 16 vCPUs (AMD EPYC)."]}}